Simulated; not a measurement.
{"formula": "Pb7Bi4Se13", "space_group": "C2/m", "property": "relaxed structure and ground state", "method": {"name": "r²SCAN+D4", "program": "dft", "in_general": "The crystal is relaxed with density functional theory in a plane-wave PAW code, using r²SCAN+D4, with spin. That is r²SCAN, a meta-GGA functional, with the D4 correction for dispersion forces. DFT starts from a learned potential's guess (PET-MAD or PET-OMat) where that lies near the starting structure, and from the starting structure too where the guess goes far. A few collinear magnetic orders are tried wherever a moment survives, and the relaxation keeps the starting symmetry unless such an order lowers it. All this is at 0 K, for perfectly ordered crystals, without zero-point energy, spin–orbit coupling or a Hubbard U. D4 adds an attraction between pairs of atoms, whose strength goes by their elements, their numbers of neighbours and their estimated charges, and a term for triples. For many elements the pairs' strength can change abruptly with the number of neighbours, which put steps of up to 40 meV per atom in the energies of their measured crystals as we scaled the cells. Such steps turned up with Be, Na, Mg, K, Ca, Cr, Mn, Fe, Co, Ni, Rb, Sr, Tc, Ru, Pd, In, Sn, Cs, Ba, Eu, Re, Os, Tl and Pb, though seldom with some of them. Smaller ones, of up to about 7 meV per atom, also turned up with some of the other elements, most often Mo and W.", "caveats": ["Spin–orbit coupling, which is left out, may narrow or close this gap. In our tests on 266 insulators with bismuth, pooled over methods from PBE and r²SCAN to hybrids and G₀W₀, it took 0.45 eV off the gap in the median, and up to 1.7.", "The real crystal has Pb and Bi partly mixed. This is an ordered model of it."]}, "notes": ["The dispersion term of r²SCAN+D4 can change abruptly with an atom's number of neighbours. As we scaled measured crystals' cells, this put steps of up to 13 meV per atom in the energies of some with Pb. We didn't check this crystal or its elements' references for such a step. One could make its cell and energy wrong."], "structure": {"cell": {"a": 14.127, "b": 4.241, "c": 23.758, "beta": 96.81}, "sites": [["Pb", "2a", 0, 0, 0], ["Pb", "4i", 0.1467, 0, 0.5418], ["Pb", "4i", 0.2574, 0, 0.2847], ["Pb", "4i", 0.4791, 0, 0.1621], ["Bi", "4i", 0.2569, 0, 0.914], ["Bi", "4i", 0.4406, 0, 0.6228], ["Se", "2d", 0, 0.5, 0.5], ["Se", "4i", 0.0766, 0, 0.651], ["Se", "4i", 0.1215, 0, 0.1172], ["Se", "4i", 0.1507, 0, 0.8082], ["Se", "4i", 0.2087, 0, 0.4082], ["Se", "4i", 0.3677, 0, 0.0403], ["Se", "4i", 0.3854, 0, 0.7311]], "relaxed_in": "r²SCAN+D4", "starting_structure": "a calculated one from the Materials Project", "before_relaxation": {"space_group": "C2/m", "cell": {"a": 14.303, "b": 4.3, "c": 23.938, "beta": 97.31}, "sites": [["Pb", "2a", 0, 0, 0], ["Pb", "4i", 0.1465, 0, 0.542], ["Pb", "4i", 0.2673, 0, 0.2819], ["Pb", "4i", 0.4892, 0, 0.1632], ["Bi", "4i", 0.2515, 0, 0.9133], ["Bi", "4i", 0.4385, 0, 0.6227], ["Se", "2d", 0, 0.5, 0.5], ["Se", "4i", 0.0767, 0, 0.6525], ["Se", "4i", 0.1264, 0, 0.1182], ["Se", "4i", 0.1423, 0, 0.8068], ["Se", "4i", 0.2078, 0, 0.4104], ["Se", "4i", 0.3684, 0, 0.0399], ["Se", "4i", 0.3769, 0, 0.7303]]}}, "values": {"volume_Å3_per_atom": 29.44, "density_g_per_cm3": 7.78, "formation_energy_eV_per_atom": -0.574, "band_gap_eV": 0.83, "least_direct_gap_eV": 0.83, "magnetic_order": "none"}, "notes_on_the_results": {"notes": ["Relaxed Pb₇Bi₄Se₁₃: space group C2/m, 24 atoms in the primitive cell, 29.44 Å³ per atom, 7.78 g/cm³", "Neighbours: Pb1, Pb2 and Pb4 have 6 Se at 2.88 to 3.39 Å. Pb3 has 7 Se at 2.92 to 3.43 Å. Bi1 and Bi2 have 6 Se at 2.77 to 3.21 Å [BiSe₆ octahedron, uneven bonds, angles 85 to 95°]. Se1 has 4 Pb at 3.05 Å and 2 Bi at 3.13 Å. Se2 has 3 Pb (1 at 2.88 and 2 at 3.39 Å) and 2 Bi at 2.89 Å. Se3 has 2 Bi at 2.88 Å and 3 Pb (1 at 3.09 and 2 at 3.19 Å). Se4 has 1 Bi at 2.77 Å and 4 Pb (2 at 2.94 and 2 at 3.43 Å). Se5 has 2 Bi at 3.02 Å and 4 Pb (2 at 3.08, 1 at 3.09 and 1 at 3.39 Å). Se6 has 3 Bi (2 at 3.04 and 1 at 3.21 Å) and 3 Pb (2 at 3.05 and 1 at 3.13 Å). Se7 has 1 Bi at 2.77 Å and 3 Pb (2 at 2.92 and 1 at 2.99 Å).", "DFT ends in this structure both from the starting structure and from a learned potential's guess.", "Formation energy: −0.574 eV per atom, from fcc Pb (space group Fm-3m), rhombohedral Bi (space group R-3m) and trigonal Se (space group P3_121).", "Magnetism: no moments survive from a start with parallel spins.", "Band gap (r²SCAN+D4): 0.83 eV, direct, at the zone-boundary point k = (1, 0, −0.5). Spin–orbit coupling, which is left out, may narrow or close this gap. In our tests on 266 insulators with bismuth, pooled over methods from PBE and r²SCAN to hybrids and G₀W₀, it took 0.45 eV off the gap in the median, and up to 1.7. Here k is in the reciprocal axes of the conventional cell."]}, "run_times": {"this_calculation": ["The learned potential PET-MAD, first guess at the structure, which DFT may not use (24 atoms): 15 s on 4 vCPUs (AMD EPYC).", "r²SCAN+D4 single point, 3 runs (24 atoms): from 18 s (20 k-points, spin-polarised) to 23 s (80 k-points) on 16 vCPUs, summing to 64 s.", "r²SCAN+D4 relaxation, 2 runs (24 atoms): 29 s (20 k-points, 8 steps) and 39 s (40 k-points, 7 steps) on 16 vCPUs (Intel Xeon).", "r²SCAN+D4 single point with band energies, 3 runs (24 atoms, 40 k-points): from 14 s (bands at 11 k-points) to 44 s (bands at 99 k-points) on 16 vCPUs (AMD EPYC), summing to 75 s.", "Together these used 56 vCPU-minutes."]}}